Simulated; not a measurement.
{"formula": "InGa3Se4", "space_group": "P6_3mc", "property": "point defect", "of": {"defect": "Se vacancy", "site": ["Se", "2b", "1/3", "2/3", 0.4577]}, "method": {"name": "HSE06 supercell at one k-point, with the atoms held where r²SCAN+rVV10 left them after a search in PBEsol, and corrected for its size", "program": "VASP 6.6.1, with our DFT code for the band gap and the permittivities, and pydefect 0.10.1 for the correction", "known_error": "Seven anion vacancies' levels were 0.5 eV from measured ones on average."}, "notes": ["The remaining notes are on the crystal's structure and ground state.", "The gap in r²SCAN+rVV10 is typically 20 to 30% too narrow, by our tests."], "caution": "Some of these results are doubtful; see the notes after them.", "values": {"stable_charges": null, "transition_levels": null}, "structure": {"cell": {"a": 3.814, "c": 32.636}, "sites": [["In", "2a", 0, 0, 0], ["Ga", "2a", 0, 0, 0.08], ["Ga", "2b", "1/3", "2/3", 0.249], ["Ga", "2b", "1/3", "2/3", 0.3236], ["Se", "2a", 0, 0, 0.2143], ["Se", "2a", 0, 0, 0.3581], ["Se", "2b", "1/3", "2/3", 0.4577], ["Se", "2b", "1/3", "2/3", 0.6148]], "relaxed_in": "r²SCAN+rVV10", "starting_structure": "a calculated one, made by putting other elements into a structure from the Materials Project or the Crystallography Open Database and relaxing it with the learned potential PET-OMat"}, "ground_state": {"method": "r²SCAN+rVV10", "program": "our DFT code", "energy_above_hull_meV_per_atom": 19, "magnetic_order": "none"}, "notes_on_the_results": {"notes": ["Charges from +2 to −2 were calculated, in a supercell of 144 atoms whose images lie 11.4 Å apart. There, at one mean-value k-point, away from Γ, VASP relaxed 16 defect structures with PBEsol, and then, with r²SCAN+rVV10, the best at each charge that the defect held. A relaxation stops, often at its first step in the second functional, once it is predicted to gain under 4 meV more in the first or 8 meV in the second, and that gain is counted. One that runs out of steps may have up to 50 meV left. The size correction (after Kumagai and Oba) uses a static permittivity taken as 6.5 to 10.6 by axis. In our DFT code's perturbation theory with r²SCAN a polar vibration is too near zero in frequency to fix the permittivity, and that vibration is taken as real and very soft. Of three sites it is on the one that is lowest at a charge of 0, by 1.47 and 1.47 eV in PBEsol. Its other charges were started only there, and on another site its levels may differ. Of the four sites that Se has, only three were calculated.", "VASP then ran HSE06 on three of the defect's structures and on the perfect cell, with the atoms held. Those are the states that were stable in r²SCAN or might become so, and the hybrid hasn't tested any other charge. The valence-band top is the perfect cell's highest level, moved by r²SCAN's step from its k-point to the true top, and the gap of 1.5 eV is HSE06's by our DFT code.", "Its levels in HSE06 aren't settled, since not every run finished soundly.", "Counting from the valence-band top, the study from r²SCAN+rVV10's energies, in the same gap, has (0/−1) at 1.32 eV; (−1/−2) at 1.34 eV. Not all of that study's levels are settled.", "These further numbers aren't settled. By HSE06's own states, at 0 and −1, (0/−1) lies 0.10 eV below the conduction-band bottom."]}, "run_times": {"this_property": ["Our DFT code, r²SCAN single point, 2 runs (16 atoms): 16 s (36 k-points) and 46 s (200 k-points) on 4 vCPUs (AMD EPYC).", "Our DFT code, r²SCAN single point with band energies (16 atoms, 36 k-points, bands at 42 k-points): 21 s on 16 vCPUs (AMD EPYC).", "Our DFT code, r²SCAN single point with band energies (16 atoms, 36 k-points, bands at 3 k-points): 16 s on 4 vCPUs (AMD EPYC).", "Our DFT code, HSE06 single point with band energies (16 atoms, 49 k-points, bands at 2 k-points): 2.1 min on 16 vCPUs (Intel Xeon).", "Our DFT code, r²SCAN single point with band energies (16 atoms, 64 k-points, bands at 4 k-points): 37 s on 4 vCPUs (Intel Xeon).", "Our DFT code, r²SCAN DFPT Γ-point phonons, permittivity and Born charges with their ground state (16 atoms, 64 k-points, 128-point k-mesh for the density and further k-points of its own for the field's response): 3.9 min on 16 vCPUs (Intel Xeon).", "pydefect, finite-size charge corrections, 14 runs: 2 to 5 s each on 4 vCPUs, summing to 44 s.", "Its runs, timed or not, include those on the perfect crystal, and the semilocal search for the defect's structures."]}}